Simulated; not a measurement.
{"formula": "YPdTl", "space_group": "P-62m", "property": "relaxed structure and formation energy", "method": {"name": "r²SCAN", "program": "our DFT code", "known_error": "On alloys and other crystals with few anions or none in our tests, it missed measured formation enthalpies by 0.05 eV per atom and volumes by 1.5% on average. Its competing phases and elements may have used one too. Put on one zero, their energies agreed within 0.13 meV per atom in nine of ten, but about one magnetic run in fifty ended in another state."}, "notes": ["A learned potential took the relaxation's first steps, and DFT finished it. No distortion of lower symmetry was looked for, except any that an order of spins or orbitals brings, so the crystal may be unstable against one.", "The values with spin–orbit coupling rest on a further run, with no atom moved. All the others leave it out. In our tests on six compounds, our DFT code and VASP differed by 0.01 eV per atom on average in the coupling's effect on the formation energy.", "The hull is built from a list of measured and predicted phases of these elements, in the same method. Most of those were relaxed by a learned potential and then loosely by DFT, which in a few left the potential's cell as it was.", "In our tests the cohesive energies of 22 transition metals missed by 0.4 eV per atom on average, and a compound carries its elements' errors in proportion.", "Without spin–orbit coupling, which lowers free atoms of Tl, Pb, Bi and Po, the cohesive energy is too high.", "The states at the Fermi level are averaged over about 0.1 eV.", "A label such as Pd1 counts that element's sites, in the structure's order."], "caution": "Some of these results are doubtful; see the notes after them.", "values": {"formation_energy_eV_per_atom": -0.727, "energy_above_hull_meV_per_atom": 0, "cohesive_energy_eV_per_atom": 4.16, "band_gap_eV": 0.0, "states_at_fermi_level_per_eV_per_atom": 0.75, "unenhanced_sommerfeld_coefficient_mJ_per_K2_per_mol_of_atoms": 1.76, "density_g_per_cm3": 9.99, "volume_Å3_per_atom": 22.15, "magnetic_order": "none", "formation_energy_with_spin_orbit_eV_per_atom": -0.757, "band_gap_with_spin_orbit_eV": 0.0, "states_at_fermi_level_with_spin_orbit_per_eV_per_atom": 0.67, "dimensions_of_bonding": 3, "is_polar": false, "nearest_neighbours_Å": {"Pd–Tl": 2.81, "Y–Pd": 3.04}, "neighbours": {"Y": "5 Pd (4 at 3.04 and 1 at 3.15 Å) and 6 Tl (2 at 3.19 and 4 at 3.35 Å)", "Pd1": "6 Tl at 2.81 Å and 3 Y at 3.15 Å", "Pd2": "3 Tl at 2.89 Å and 6 Y at 3.04 Å", "Tl": "4 Pd (2 at 2.81 and 2 at 2.89 Å) and 6 Y (2 at 3.19 and 4 at 3.35 Å)"}, "shortest_distances_of_other_pairs_Å": {"Tl–Tl": 3.61, "Y–Y": 3.78, "Pd–Pd": 3.78}, "lowest_mixture_of_other_formulas": [{"formula": "Y2Pd2Tl", "space_group": "P4/mbm", "share_of_atoms": 0.833, "formation_energy_eV_per_atom": -0.835, "structure_is_by_analogy": true}, {"formula": "Tl", "share_of_atoms": 0.167}], "energy_above_that_mixture_meV_per_atom": -31}, "measured": ["Measured at an unlisted temperature: a = 7.748 Å and c = 3.751 Å (Zeitschrift für Metallkunde 65, 40, 1974; COD 1523613). The relaxed volume is 2.2% larger. Only the cell is compared, since that entry's coordinates are uncertain.", "Measured: volume 21.67 Å³/atom (diffraction)."], "structure": {"cell": {"a": 7.805, "c": 3.778}, "sites": [["Y", "3f", 0.403, 0, 0], ["Pd", "1a", 0, 0, 0], ["Pd", "2d", "1/3", "2/3", 0.5], ["Tl", "3g", 0.7327, 0, 0.5]], "relaxed_in": "r²SCAN", "before_relaxation": {"source": "a calculated one from the Materials Project", "space_group": "P-62m", "cell": {"a": 7.796, "c": 3.794}, "sites": [["Y", "3f", 0.4028, 0, 0], ["Pd", "1a", 0, 0, 0], ["Pd", "2d", "1/3", "2/3", 0.5], ["Tl", "3g", 0.7328, 0, 0.5]]}}, "notes_on_the_results": {"notes": ["The formation energy is relative to hcp Y (ferromagnetic in r²SCAN, unlike the real metal; the moments lower it by about 40 meV per atom), fcc Pd (ferromagnetic in r²SCAN, unlike the real metal; the moments lower it by about 10 meV per atom) and hcp Tl.", "Learned potentials relaxed some other structures of this formula and put them higher, and DFT didn't calculate them, so one may still be lower. The nearest is in space group Pnma, and is estimated to lie about 50 meV per atom higher.", "The relaxed crystal is itself among the listed phases, one from the Materials Project, and the Materials Project or the COD lists a sample in its space group.", "No lower state came from starting with parallel or opposed spins."]}, "run_times": {"relaxation_and_ground_state": ["The learned potential PET-MAD, first guess at the structure, which DFT may not use (9 atoms): 11 s on 4 vCPUs (AMD EPYC).", "Our DFT code, r²SCAN single point, 8 runs (9 atoms): from 12 s (250 k-points, light settings) to 30 s (637 k-points) on 4 vCPUs (AMD EPYC), summing to 2.7 min.", "Our DFT code, r²SCAN single point, 4 runs (18 atoms, spin-polarised, light settings): from 11 s (5×5×5 k-mesh) to 45 s (180 k-points) on 16 vCPUs (AMD EPYC), summing to 1.9 min.", "Our DFT code, r²SCAN relaxation (9 atoms, 250 k-points, 5 steps): 28 s on 4 vCPUs (AMD EPYC).", "Our DFT code, r²SCAN relaxation (9 atoms, 637 k-points, 6 steps): 21 s on 16 vCPUs (AMD EPYC).", "Our DFT code, r²SCAN single point with band energies (9 atoms, 275 k-points, bands at 128 k-points): 10 s on 16 vCPUs (AMD EPYC).", "Our DFT code, r²SCAN single point with density of states (9 atoms, 128 k-points, 1,024-point k-mesh for the density of states): 20 s on 4 vCPUs (AMD EPYC).", "Our DFT code, r²SCAN+SOC single point with density of states (9 atoms, 128 k-points, 1,024-point k-mesh for the density of states): 29 s on 16 vCPUs (AMD EPYC).", "Together these used 62 vCPU-minutes."]}}